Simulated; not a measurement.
{"conductor": "TiSi2 (C54)", "space_group": "Fddd", "boundary": "(011) twin boundary", "disorientation_deg": 88, "guest": "Ta in place of Si", "series": ["The resistance that guests add to the (011) twin boundary of TiSi2 (C54)", "The resistance that Ta adds to conductors' grain boundaries"], "method": "Landauer transmission at zero bias between two semi-infinite perfect crystals, from plane-wave PAW DFT in our DFT code, in r²SCAN, PBEsol and LAK (the meta-GGA of Lebeda, Aschebrock and Kümmel), all on one structure. The junction's potential comes from a slab of 98 atoms, with about 15 Å or more of each crystal, k-points that span 38 Å or more, a Gaussian smearing of 0.1 eV and no search for lower electronic states. Each crystal's potential comes from a bulk run of its own. The plane waves fade out smoothly around 360 eV in r²SCAN, 330 eV in PBEsol and 570 eV in LAK. The conductance per area, G, is averaged over the electrons' energies at 300 K, with the atoms at rest, and is summed over 1,292 inequivalent k-points in r²SCAN, which the program refined. With G₁ and G₂ the perfect crystals' ballistic conductances, the specific resistance is 1/G − (1/G₁ + 1/G₂)/2, a formula that takes the arriving electrons' directions to be randomised. 1 fΩ m² is 10⁻¹⁵ Ω m². Those sizes and methods are of the cell with 3.53 guests per nm². The clean boundary has the same cutoffs, in its own repeat.", "structure_found_by": "The clean boundary is flat, ordered and at 0 K. 1,394 trials on interatomic potentials, ranked by the learned potential PET-MAD, proposed its forms, at the crystal's own composition. r²SCAN relaxed the best in a periodic bicrystal, whose boundaries are about 12 Å apart, and this is the lowest that ended soundly, or the simplest that ties with it. It was then set between two perfect crystals at r²SCAN's lattice, which were held at the offset of that bicrystal's grains, and r²SCAN relaxed the 19 Å between them again, in a slab with about 7 Å or more of each. At 0.88 guests per nm², a learned potential proposed the guest's sites, r²SCAN relaxed 2 of them, and the lowest sound one was taken. Each denser cell starts from that site in a smaller repeat, with no new search, so it needn't be the lowest form at its coverage, and whether it would form wasn't calculated. Every cell was relaxed as a bicrystal with guests at one of its two boundaries, whose grains could part and slide, and then between perfect crystals as the clean one was. The guests are an ordered array, and not a random one. The dilute guest had no moment over 0.1 μB, so no cell has spin.", "tests": "On 15 ordered grain boundaries in 11 conductors, 25 Å of each crystal in the slab changed the resistance by at most 0.5%. Relaxing a region about 10 Å thicker around each of those boundaries changed its resistance by at most 2%. As a second code, SIESTA with TBtrans repeated 200 of our smaller ordered boundaries in PBEsol, on the same structures and by the same formula. Of those, 95 had a guest, and 183 were drawn at random. It gave no result on 2 more. Our DFT code's whole resistance differed from SIESTA's by a median 1.3%, and by at most 20%. In seven null tests, in which the guest was the host's own atom in a shaken supercell, the resistance came within 1.5% of the clean boundary's, and our margin for a real change is twice that. Without the refined run, what the guests add in the main method moved by a median 0.2% of the clean boundary's resistance, and by at most 3%, in 51 cells of 19 cases. A null test at copper's coherent twin was then 3.6% off, so without that run the margin is 7% at a boundary that reflects under a tenth.", "lab_check": "We found no usable measurement of what a known amount of an impurity adds to a boundary's resistance. On elemental metals' clean boundaries this method missed its lab check, as in earlier studies, since real polycrystals resisted up to several times as much.", "the_dilute_site": {"about": "In r²SCAN, PBEsol and RPBE, on r²SCAN's structures, scaled to each method's lattice, at a fixed length and at 0 K. A negative energy favours the boundary over the guest's lowest such site in the bulk. In 20 tests, twice the area moved such an energy by about 0.04 eV on average (3 to 6% of the mean size), and by 0.2 eV at most. The lab check above isn't of these energies.", "sort": "in place of Si", "distance_from_the_boundary's_plane_A": 1.32, "segregation_energy_eV": {"r²SCAN": -0.11, "PBEsol": -0.12, "RPBE": -0.13}}, "by_coverage": [{"guests_per_nm2": 0.88, "guests'_spacing_along_their_rows_and_between_those_A": [11.2, 10.1], "doubts": ["Some of these results are doubtful; see the notes after them."], "results": {"r²SCAN": {"specific_resistance_fOhm_m2": 1.1, "conductance_per_fOhm_m2": 0.3659, "perfect_crystal's_ballistic_conductance_per_fOhm_m2": 0.612, "percent_of_channels_reflected": 40.2, "program's_estimate_of_the_k_sum's_error_in_the_conductance_percent": 0.8}, "PBEsol": {"specific_resistance_fOhm_m2": 1.08, "conductance_per_fOhm_m2": 0.3689, "perfect_crystal's_ballistic_conductance_per_fOhm_m2": 0.611, "percent_of_channels_reflected": 39.7, "program's_estimate_of_the_k_sum's_error_in_the_conductance_percent": 0.7}, "LAK": {"specific_resistance_fOhm_m2": 1.08, "conductance_per_fOhm_m2": 0.3697, "perfect_crystal's_ballistic_conductance_per_fOhm_m2": 0.615, "percent_of_channels_reflected": 39.9, "program's_estimate_of_the_k_sum's_error_in_the_conductance_percent": 0.7}}, "clean_boundary's_specific_resistance_fOhm_m2": {"r²SCAN": 0.827, "PBEsol": 0.783, "LAK": 0.814}, "added_resistance_fOhm_m2": {"r²SCAN": 0.272, "PBEsol": 0.292, "LAK": 0.265}, "added_as_percent_of_the_clean": {"r²SCAN": 33, "PBEsol": 37, "LAK": 33}, "agreement": "All 3 methods with a value have it raise the resistance, by 33% to 37%.", "in_r²SCAN": {"guest's_neighbours_within_1.25_times_its_shortest_bonds_A": {"Si": [2.5, 2.59, 2.61, 2.69, 2.84, 3.03], "Ti": [2.6, 2.65, 2.68, 2.9, 2.98]}, "widening_over_the_clean_boundary_A": 0.06, "grains'_slide_from_the_start_A": 0.03, "largest_change_in_a_distance_under_3.5_A_from_the_start_A": 0.02, "guest's_Bader_charge_e": 0.39}, "notes_on_the_results": {"doubts": ["In r²SCAN and PBEsol and LAK this cell or the clean one lacks the second, refined self-consistent run, so their difference is less sure."]}}, {"guests_per_nm2": 3.53, "guests'_spacing_along_their_rows_and_between_those_A": [4.8, 5.9], "doubts": ["Some of these results are doubtful; see the notes after them."], "results": {"r²SCAN": {"specific_resistance_fOhm_m2": 1.72, "conductance_per_fOhm_m2": 0.298, "perfect_crystal's_ballistic_conductance_per_fOhm_m2": 0.611, "percent_of_channels_reflected": 51.2, "program's_estimate_of_the_k_sum's_error_in_the_conductance_percent": 0.7}, "PBEsol": {"specific_resistance_fOhm_m2": 1.68, "conductance_per_fOhm_m2": 0.3014, "perfect_crystal's_ballistic_conductance_per_fOhm_m2": 0.611, "percent_of_channels_reflected": 50.6, "program's_estimate_of_the_k_sum's_error_in_the_conductance_percent": 0.7}, "LAK": {"specific_resistance_fOhm_m2": 1.72, "conductance_per_fOhm_m2": 0.2985, "perfect_crystal's_ballistic_conductance_per_fOhm_m2": 0.615, "percent_of_channels_reflected": 51.5, "program's_estimate_of_the_k_sum's_error_in_the_conductance_percent": 0.8}}, "clean_boundary's_specific_resistance_fOhm_m2": {"r²SCAN": 0.827, "PBEsol": 0.783, "LAK": 0.814}, "added_resistance_fOhm_m2": {"r²SCAN": 0.892, "PBEsol": 0.897, "LAK": 0.91}, "added_as_percent_of_the_clean": {"r²SCAN": 108, "PBEsol": 115, "LAK": 112}, "agreement": "All 3 methods with a value have it raise the resistance, by 108% to 115%.", "in_r²SCAN": {"guest's_neighbours_within_1.25_times_its_shortest_bonds_A": {"Si": [2.49, 2.6, 2.64, 2.65, 2.94, 3.11], "Ti": [2.63, 2.65, 2.73, 2.88, 2.96]}, "widening_over_the_clean_boundary_A": 0.22, "grains'_slide_from_the_start_A": 0.2, "largest_change_in_a_distance_under_3.5_A_from_the_start_A": 0.21, "guest's_Bader_charge_e": 0.35}, "notes_on_the_results": {"doubts": ["In r²SCAN and PBEsol and LAK this cell or the clean one lacks the second, refined self-consistent run, so their difference is less sure."]}}], "the_boundary": {"about": "In r²SCAN, for the clean boundary in the periodic bicrystal. A bond joins unlike atoms within 3.47 Å. An atom is disturbed if its neighbours lie, as a root mean square, over a tenth of the shortest bond from their places in either grain.", "lattice_constants_A": [4.779, 8.228, 8.521], "energy_J_m2": 0.273, "excess_volume_A3_per_A2": 0.12, "repeat's_area_A2": 28.3, "the_boundary's_plane_is": "a mirror", "disturbed_atoms_per_nm2": 35.3, "net_bonds_missing_per_nm2": 0.0, "shortest_distances_A": {"bicrystal": {"Si–Si": 2.31, "Si–Ti": 2.48, "Ti–Ti": 3.18}, "bulk": {"Si–Si": 2.52, "Si–Ti": 2.55, "Ti–Ti": 3.19}}}, "structure_at_3.53_guests_per_nm2": {"guest's_place_among_the_atoms_between_counted_from_0": 16, "repeat_in_the_plane_A": [[4.7789, 0.0, 0.0], [0.0, 5.9227, 0.0]], "lower_crystal": {"fills_the_heights_below_A": 2.518, "vectors_A": [[-4.7789, 0.0, 0.0], [0.0, -5.9227, 0.0], [2.3894, 2.8576, 2.9596]], "atoms_A": [["Ti", 4.174, 1.487, 5.958], ["Ti", 2.98, 1.591, 2.998], ["Si", 1.785, 0.766, -0.923], ["Si", 1.785, 2.623, 1.001], ["Si", 2.98, -0.338, 1.001], ["Si", 2.98, 3.52, 4.996]]}, "atoms_between_A": [["Ti", 1.785, 4.55, 2.998], ["Ti", 2.982, 1.585, 2.998], ["Si", 4.18, 5.477, 3.959], ["Si", 0.588, 2.516, 3.958], ["Si", 2.984, 3.511, 4.989], ["Si", 1.776, 0.553, 4.996], ["Ti", 4.18, 1.493, 5.965], ["Ti", 0.583, 4.445, 5.98], ["Si", 1.787, 2.4, 6.87], ["Si", 2.996, 5.355, 6.891], ["Si", 0.589, 0.503, 7.999], ["Si", 4.154, 3.437, 8.063], ["Ti", 2.999, 1.291, 8.833], ["Ti", 1.783, 4.387, 8.883], ["Si", 4.281, 5.247, 9.969], ["Si", 0.68, 2.23, 10.023], ["Ta", 3.067, 3.089, 10.772], ["Si", 1.995, 0.175, 10.894], ["Ti", 0.732, 4.11, 12.104], ["Ti", 4.298, 1.086, 12.164], ["Si", 3.097, 3.152, 13.262], ["Si", 1.911, 0.196, 13.273], ["Si", 0.736, 2.198, 14.147], ["Si", 4.316, 5.123, 14.183], ["Ti", 3.138, 1.257, 15.175], ["Ti", 1.927, 4.22, 15.192], ["Si", 0.738, 0.339, 16.123], ["Si", 4.334, 3.283, 16.139], ["Si", 3.14, 5.251, 17.17], ["Si", 1.938, 2.281, 17.172], ["Ti", 0.747, 4.321, 18.128], ["Ti", 4.331, 1.359, 18.133], ["Si", 3.137, 3.388, 19.094], ["Si", 1.94, 0.429, 19.093], ["Si", 4.331, 5.354, 20.124], ["Si", 0.748, 2.393, 20.126], ["Ti", 3.137, 1.464, 21.089], ["Ti", 1.941, 4.426, 21.089]], "upper_crystal": {"fills_the_heights_above_A": 21.57, "vectors_A": [[4.7789, 0.0, 0.0], [0.0, 5.9227, 0.0], [-2.3894, -2.8576, 2.9596]], "atoms_A": [["Ti", 0.747, 4.325, 18.129], ["Ti", 1.941, 4.221, 15.17], ["Si", 3.136, 5.046, 11.248], ["Si", 3.136, 3.189, 13.172], ["Si", 1.941, 6.15, 13.172], ["Si", 1.941, 2.292, 17.167]]}}, "run_times": ["r²SCAN relaxation between two leads, in our DFT code (66 atoms): 9 s on one H200.", "r²SCAN relaxation of a bicrystal and its third vector, in our DFT code (192 atoms): 555 s on 32 vCPUs (Intel Xeon).", "r²SCAN relaxation of a bicrystal and its third vector, in our DFT code (192 atoms): 12 s on one H200.", "r²SCAN relaxation between two leads, in our DFT code (264 atoms): 21 s on one H100.", "r²SCAN transmission in our DFT code, 2 runs (98 to 392 atoms): 87 to 503 s each on one H100.", "PBEsol transmission in our DFT code, 2 runs (98 to 392 atoms): 78 to 565 s each on one H100.", "LAK transmission in our DFT code, 2 runs (98 to 392 atoms): 120 to 782 s each on one H100.", "r²SCAN transmission in our DFT code (98 atoms): 1,299 s on 32 vCPUs (Intel Xeon).", "PBEsol transmission in our DFT code (98 atoms): 476 s on 32 vCPUs (Intel Xeon).", "LAK transmission in our DFT code (98 atoms): 1,517 s on 32 vCPUs (Intel Xeon).", "r²SCAN relaxation of a bicrystal and its third vector, in our DFT code, 2 runs (48 atoms): 20 to 62 s each on 16 vCPUs (AMD EPYC).", "r²SCAN relaxation between two leads, in our DFT code (66 atoms): 32 s on 32 vCPUs (AMD EPYC)."]}